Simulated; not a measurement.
{"formula": "C9H6Cl3NO", "space_group": "P2_1/c", "property": "electric field gradients and quadrupole couplings", "method": {"name": "r²SCAN+rVV10", "program": "dft", "known_error": "In our tests on 74 crystals, 83 quadrupole couplings of various elements lay typically 10% from the measured ones, and within 25% four times in five, though small ones can be far off."}, "notes": ["The gradients are for atoms at rest. Vzz is the tensor's principal value of largest size. A coupling is the size of eQVzz/h, for the isotope's tabulated quadrupole moment Q (Stone, IAEA, INDC(NDS)-0833, 2021). A site's number counts its element's sites in the structure's order.", "Our tests had no ²H, and no ¹⁴N in a molecule. Where water or a CH₃, NH₃ or NH₄ group turns, a measured coupling is an average, and can be far smaller.", "The remaining notes are on the crystal's structure and ground state.", "In a crystal of molecules, the gap in r²SCAN+rVV10 was typically 35 to 45% narrower than by G₀W₀ in our tests."], "caution": "Some of these results are doubtful; see the notes after them.", "structure": {"cell": {"a": 8.438, "b": 14.496, "c": 7.918, "beta": 93.14}, "sites": [["C", "4e", 0.0797, 0.0458, 0.2173], ["C", "4e", 0.0941, 0.6654, 0.4109], ["C", "4e", 0.1583, 0.1963, 0.2593], ["C", "4e", 0.156, 0.2086, 0.7605], ["C", "4e", 0.2449, 0.046, 0.3148], ["C", "4e", 0.2805, 0.1456, 0.3411], ["C", "4e", 0.2829, 0.1644, 0.8471], ["C", "4e", 0.4053, 0.1898, 0.4275], ["C", "4e", 0.4054, 0.214, 0.9295], ["H", "4e", 0.0691, 0.723, 0.4929], ["H", "4e", 0.0603, 0.1689, 0.6998], ["H", "4e", 0.1449, 0.6077, 0.4823], ["H", "4e", 0.2835, 0.0897, 0.8508], ["H", "4e", 0.4994, 0.1508, 0.4932], ["H", "4e", 0.5006, 0.1779, 0.9986], ["O", "4e", -0.0003, 0.5207, 0.6793], ["N", "4e", 0.0443, 0.1365, 0.1826], ["Cl", "4e", 0.2349, 0.5191, 1.0037], ["Cl", "4e", 0.247, 0.7067, 0.2744], ["Cl", "4e", 0.3821, 0.5089, 0.6794]], "relaxed_in": "r²SCAN+rVV10", "starting_structure": "a measured one from the Crystallography Open Database"}, "values": {"sites": {"C1": {"Vzz_1e21_V_per_m2": 2.99, "asymmetry": 0.61}, "C2": {"Vzz_1e21_V_per_m2": -4.39, "asymmetry": 0.95}, "C3": {"Vzz_1e21_V_per_m2": -3.1, "asymmetry": 0.05}, "C4": {"Vzz_1e21_V_per_m2": 2.27, "asymmetry": 0.29}, "C5": {"Vzz_1e21_V_per_m2": -3.7, "asymmetry": 0.78}, "C6": {"Vzz_1e21_V_per_m2": -1.57, "asymmetry": 0.28}, "C7": {"Vzz_1e21_V_per_m2": 3.38, "asymmetry": 0.11}, "C8": {"Vzz_1e21_V_per_m2": 3.15, "asymmetry": 0.16}, "C9": {"Vzz_1e21_V_per_m2": 2.75, "asymmetry": 0.09}, "H1": {"Vzz_1e21_V_per_m2": 2.71, "asymmetry": 0.05, "isotope": "2H", "quadrupole_coupling_size_MHz": 0.188, "highest_NQR_line_MHz": 0.143}, "H2": {"Vzz_1e21_V_per_m2": 2.86, "asymmetry": 0.07, "isotope": "2H", "quadrupole_coupling_size_MHz": 0.197, "highest_NQR_line_MHz": 0.151}, "H3": {"Vzz_1e21_V_per_m2": 2.7, "asymmetry": 0.06, "isotope": "2H", "quadrupole_coupling_size_MHz": 0.187, "highest_NQR_line_MHz": 0.142}, "H4": {"Vzz_1e21_V_per_m2": 2.87, "asymmetry": 0.05, "isotope": "2H", "quadrupole_coupling_size_MHz": 0.199, "highest_NQR_line_MHz": 0.151}, "H5": {"Vzz_1e21_V_per_m2": 2.84, "asymmetry": 0.05, "isotope": "2H", "quadrupole_coupling_size_MHz": 0.196, "highest_NQR_line_MHz": 0.15}, "H6": {"Vzz_1e21_V_per_m2": 2.88, "asymmetry": 0.07, "isotope": "2H", "quadrupole_coupling_size_MHz": 0.199, "highest_NQR_line_MHz": 0.153}, "O": {"Vzz_1e21_V_per_m2": -14.1, "asymmetry": 0.06, "isotope": "17O", "quadrupole_coupling_size_MHz": 8.75, "highest_NQR_line_MHz": 2.62}, "N": {"Vzz_1e21_V_per_m2": -7.76, "asymmetry": 0.12, "isotope": "14N", "quadrupole_coupling_size_MHz": 3.83, "highest_NQR_line_MHz": 2.99}, "Cl1": {"Vzz_1e21_V_per_m2": 38.4, "asymmetry": 0.05, "Vzz_axis": "towards a neighbouring C", "isotope": "35Cl", "quadrupole_coupling_size_MHz": 75.9, "highest_NQR_line_MHz": 38.0}, "Cl2": {"Vzz_1e21_V_per_m2": 34.2, "asymmetry": 0.05, "Vzz_axis": "towards a neighbouring C", "isotope": "35Cl", "quadrupole_coupling_size_MHz": 67.5, "highest_NQR_line_MHz": 33.8}, "Cl3": {"Vzz_1e21_V_per_m2": 37.6, "asymmetry": 0.05, "Vzz_axis": "towards a neighbouring C", "isotope": "35Cl", "quadrupole_coupling_size_MHz": 74.3, "highest_NQR_line_MHz": 37.2}}}, "ground_state": {"method": "r²SCAN+rVV10", "program": "dft", "energy_above_hull_meV_per_atom": 269, "magnetic_order": "none"}, "notes_on_the_results": {"notes": ["By Löwdin's projections, Cl1's p orbital along the axis of Vzz holds 1.24 electrons, and the two across it 1.94 each on average; Cl2's p orbital along the axis of Vzz holds 1.30 electrons, and the two across it 1.96 each on average; Cl3's p orbital along the axis of Vzz holds 1.25 electrons, and the two across it 1.95 each on average. These counts move charge from anions to cations, so they compare only between sites with like neighbours, and to about 0.03 electron. In our tests such counts followed large changes of a gradient, but not always those of about 10%.", "Where the asymmetry is near 1, Vzz's sign and axis say little.", "The remaining notes are on the crystal's structure and ground state.", "Its volume ends 6% smaller than in the measured structure from which it began. The calculation leaves out thermal and zero-point expansion."]}, "run_times": {"this_property": ["r²SCAN+rVV10 single point with electric field gradients (80 atoms, 48 k-points): 57 s on 16 vCPUs (Intel Xeon).", "r²SCAN+rVV10 single point (80 atoms, 48 k-points): 78 s on 16 vCPUs (Intel Xeon).", "Together these used 36 vCPU-minutes."]}}